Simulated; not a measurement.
{"material": "amorphous SiO₂/largely crystalline HfO₂ with an oxide layer of Ba, at 10.9×10¹⁴ cations/cm²", "family": "thinner and thicker dipole layers between amorphous silica and largely crystalline hafnia", "design": {"dopant": "Ba", "codopant": null, "share": 50, "cations": 12}, "added_cations_1e14_per_cm2": {"Ba": 10.88}, "method": "Learned potentials made this structure. NEP89 quenched the two films, and PET-MAD relaxed them, and then, with every mass set to 25 u, melted the middle of the stack at 5000 K, held it at 3200 K for 4.5 ps, cooled it to 1400 K in 9 ps and then to 100 K, and relaxed it. r²SCAN at 500 eV (PAW, Γ point, dipole correction) then relaxed it for up to 12 steps, towards 0.12 eV/Å. Atoms tagged 0 stayed where the potentials put them, and those tagged 2 moved as one body. The undoped stacks' and crystalline oxides' values were calculated beforehand in the DFT code, with the same PAW files. A threshold shift is the vacuum step of a blank, which is the same stack with a layer of HfO₂, less this stack's. The blank's layer has as many cations as this one. What HSE06 adds to the blank is taken from a blank with eight. No cell was tested for whether bonds still join the silica to the hafnia.", "check_against_measurements": "At this dose the method failed its check. With La, Al and Y, mean shifts from the blank were 0.37 V off, where predicting no shift gives 0.29, though the three came out in the measured order. From the stack with no layer, which wasn't the check's zero, they were 0.20 V off. The measured values were interpolated or scaled from other doses, and the other elements and quantities are unchecked at this one. No measured shift was compared for Ba.", "limits": "There is no silicon channel, gate metal or fixed charge, and the layer was put at the interface by hand. The potentials have no explicit long-range electrostatics. PET-MAD's energies favour large dipoles more than r²SCAN's do, so it probably exaggerates differences between layers. The slab's free faces can set its gap. The melt's height is fixed by an assumed volume for each oxide, which the added thickness mostly repeats.", "note": "This is one small glass. Its step scatters from glass to glass by 0.6 to 1.2 V, depending on the layer, so only the mean of many is a prediction. A state's shares are as the DFT code divides it among the atoms, and another division would give other shares.", "zero_of_the_shifts": "The blank only adds HfO₂ to HfO₂, which should shift nothing, yet its vacuum step lies 0.41 ± 0.05 V from that of the stack with no layer, for an unknown cause. So the zero of these shifts is unsure by about that much, and those from the blank were mostly more negative than the measured ones.", "threshold_shift_of_all_cells_V": {"mean": -1.905, "standard_error": 0.092, "cells": 128, "mean_from_the_stack_with_no_layer": -1.495}, "r2SCAN": {"vacuum_step_hafnia_less_silica_eV": 0.631, "slab_gap_eV": 3.333, "highest_filled_state_shares": {"Si": 0.0, "O": 0.87, "Hf": 0.0, "Ba": 0.12}, "lowest_empty_state_shares": {"Si": 0.24, "O": 0.71, "Hf": 0.0, "Ba": 0.04}, "threshold_shift_V": -2.236, "largest_force_left_eV_per_angstrom": 0.416, "dopants": {"Ba": {"effective_coordination_number": 5.26, "oxygen_bond_angstrom": 2.688, "share_of_its_oxygens_on_Si": 0.51, "share_of_its_oxygens_on_Hf": 0.46}}, "Si_O_Si_bridges": 42, "oxygens_on_one_Si": 12, "O_O_bonds": 0}, "structure_from_the_learned_potentials": {"cell_angstrom": [10.5, 10.5, 31.0], "elements": "Si Si Si O Si O Si O O O O Si Si Si Si O O Si O Si Si O O Si O Si O O Si O O Si O Si O Si Si O Si Si Si O O O O O O O O Si O O O O Si O O O O O O O O O O O O O O O O O O Hf Hf O O O O O O O O O Hf O O O O O O O O Hf O O O Hf O Hf O O Hf O Hf Hf Hf O O O Hf O O Hf Hf O O Hf O O Hf Hf O O O Hf Hf O O Hf Hf O Hf O O O O Hf Hf O O Hf O O O Ba O Ba O Ba O O Ba Ba Ba Ba O O Ba O O O O O Ba Ba Ba Ba", "tags": "101111000111011101011101101001101000010001110000010101001001000001010111211112112111222122212111221211221122222222112222112121111211212112121221111111111111111111111111", "positions_angstrom": [[3.0, 6.346, 11.278], [4.583, 10.281, 6.07], [6.02, 6.7, 11.308], [0.632, 0.463, 10.321], [6.181, 4.706, 15.883], [8.477, 3.881, 10.001], [7.96, 3.932, 8.455], [3.571, 0.845, 5.312], [2.392, 4.998, 7.574], [3.938, 3.065, 11.458], [5.876, 6.866, 9.648], [9.717, 9.98, 13.774], [2.43, 1.911, 5.829], [1.965, 0.914, 11.047], [5.124, 2.524, 10.469], [3.079, 0.806, 9.864], [4.439, 0.126, 7.672], [2.601, 3.463, 12.279], [9.932, 1.533, 7.328], [7.568, 4.114, 11.341], [9.758, 10.252, 10.674], [4.511, 6.291, 11.852], [4.771, 2.489, 8.85], [2.183, 8.948, 12.941], [6.143, 3.718, 10.675], [3.667, 1.329, 8.474], [3.136, 6.363, 9.676], [2.744, 3.464, 5.4], [8.448, 7.494, 6.626], [0.622, 9.067, 13.455], [2.466, 10.389, 12.19], [3.612, 7.319, 6.357], [2.22, 5.027, 11.885], [7.721, 10.218, 5.888], [0.664, 5.128, 5.708], [2.115, 6.365, 8.405], [6.062, 6.389, 8.095], [7.105, 5.619, 11.849], [2.249, 4.91, 5.949], [8.604, 1.15, 8.182], [9.87, 1.815, 5.724], [1.567, 2.368, 11.642], [9.992, 8.726, 10.239], [8.765, 6.517, 10.211], [9.361, 3.34, 5.387], [0.924, 1.578, 5.259], [7.606, 2.42, 7.997], [9.434, 7.773, 7.904], [8.337, 8.736, 5.586], [9.808, 7.308, 9.391], [4.711, 6.505, 7.235], [5.663, 1.16, 11.072], [7.852, 10.403, 7.501], [9.214, 10.321, 12.187], [9.651, 4.77, 6.13], [9.295, 4.494, 7.703], [0.719, 6.528, 9.174], [6.132, 10.405, 5.543], [3.072, 6.178, 5.3], [8.076, 3.387, 12.653], [4.128, 8.732, 5.77], [7.008, 7.414, 7.32], [8.808, 6.131, 5.796], [6.715, 4.896, 8.085], [2.352, 7.602, 7.366], [3.201, 8.709, 14.117], [8.712, 0.802, 5.145], [2.189, 7.637, 11.893], [2.51, 1.845, 7.456], [8.713, 0.592, 9.707], [8.724, 8.921, 14.46], [2.755, 3.26, 13.85], [8.688, 1.693, 25.782], [3.404, 7.053, 21.671], [9.104, 10.401, 21.671], [6.683, 8.874, 18.575], [2.237, 1.573, 21.422], [8.657, 3.444, 23.827], [9.912, 1.714, 22.239], [6.402, 8.109, 11.936], [1.003, 8.679, 25.855], [4.698, 8.649, 22.213], [4.47, 3.172, 19.962], [9.19, 3.857, 19.824], [4.812, 5.181, 24.312], [8.691, 8.685, 25.791], [8.655, 10.432, 23.835], [1.744, 3.685, 20.188], [5.932, 3.434, 24.015], [3.442, 1.686, 25.794], [8.66, 6.943, 23.826], [4.665, 1.728, 22.199], [0.687, 6.938, 24.026], [3.323, 3.33, 21.581], [0.407, 1.53, 17.858], [6.971, 6.695, 20.865], [3.443, 8.676, 25.782], [7.401, 6.934, 25.408], [9.633, 5.181, 22.079], [10.068, 5.189, 24.313], [3.136, 1.974, 17.813], [9.769, 7.035, 19.965], [7.396, 3.439, 25.408], [3.408, 6.915, 23.834], [8.696, 7.116, 21.699], [3.365, 10.398, 21.573], [10.068, 8.684, 24.325], [3.402, 10.438, 23.837], [3.403, 3.426, 23.828], [3.441, 5.172, 25.788], [10.068, 1.687, 24.32], [1.001, 1.687, 25.85], [0.998, 5.187, 25.846], [7.399, 10.436, 25.416], [6.069, 8.527, 20.375], [4.387, 7.375, 19.918], [0.68, 3.437, 24.029], [2.152, 10.432, 25.425], [6.252, 8.682, 25.839], [0.681, 10.434, 24.042], [8.696, 3.257, 21.647], [5.931, 1.821, 20.53], [6.247, 5.185, 25.837], [10.058, 10.02, 19.96], [8.688, 5.193, 25.779], [0.266, 5.131, 19.898], [5.027, 2.344, 17.205], [7.877, 1.232, 20.742], [7.63, 9.019, 21.576], [2.151, 6.929, 25.419], [0.935, 8.517, 19.998], [10.048, 8.616, 22.229], [4.811, 1.686, 24.318], [1.776, 6.467, 20.588], [6.249, 1.692, 25.841], [2.336, 10.288, 19.647], [1.42, 8.143, 18.17], [4.819, 8.68, 24.315], [1.746, 1.699, 19.226], [5.927, 10.436, 24.031], [4.719, 1.089, 15.747], [2.152, 3.433, 25.416], [5.933, 6.931, 24.017], [6.81, 3.516, 21.299], [0.014, 5.711, 14.71], [6.357, 9.625, 9.928], [6.748, 3.135, 15.837], [3.108, 5.766, 18.277], [5.462, 5.126, 14.519], [5.844, 7.86, 14.765], [4.088, 7.201, 16.44], [6.361, 1.801, 18.507], [9.428, 6.898, 12.7], [2.0, 1.149, 15.516], [3.96, 9.279, 17.758], [9.794, 7.054, 16.761], [10.078, 0.82, 14.565], [2.192, 8.755, 21.66], [6.832, 5.02, 19.091], [0.539, 5.253, 18.014], [5.012, 4.387, 17.064], [5.011, 10.431, 20.32], [4.107, 5.174, 22.096], [7.348, 5.703, 16.395], [8.55, 0.443, 18.098], [9.363, 3.502, 14.912], [5.649, 2.327, 13.618], [2.718, 5.95, 14.728]]}, "structure_after_r2SCAN": {"cell_angstrom": [10.5, 10.5, 31.0], "elements": "Si Si Si O Si O Si O O O O Si Si Si Si O O Si O Si Si O O Si O Si O O Si O O Si O Si O Si Si O Si Si Si O O O O O O O O Si O O O O Si O O O O O O O O O O O O O O O O O O Hf Hf O O O O O O O O O Hf O O O O O O O O Hf O O O Hf O Hf O O Hf O Hf Hf Hf O O O Hf O O Hf Hf O O Hf O O Hf Hf O O O Hf Hf O O Hf Hf O Hf O O O O Hf Hf O O Hf O O O Ba O Ba O Ba O O Ba Ba Ba Ba O O Ba O O O O O Ba Ba Ba Ba", "tags": "101111000111011101011101101001101000010001110000010101001001000001010111211112112111222122212111221211221122222222112222112121111211212112121221111111111111111111111111", "positions_angstrom": [[3.114, 6.148, 11.234], [4.583, 10.281, 6.07], [6.088, 6.619, 11.296], [0.717, 0.07, 10.418], [6.779, 3.853, 15.564], [8.452, 3.774, 9.983], [7.96, 3.932, 8.455], [3.571, 0.845, 5.312], [2.392, 4.998, 7.574], [4.01, 2.701, 11.581], [5.875, 6.812, 9.644], [9.773, 9.746, 13.63], [2.43, 1.911, 5.829], [2.043, 0.684, 11.046], [5.192, 2.42, 10.48], [3.079, 0.694, 9.804], [4.439, 0.126, 7.672], [2.632, 3.224, 12.256], [9.932, 1.533, 7.328], [7.649, 4.054, 11.382], [9.706, 10.187, 10.719], [4.618, 6.058, 11.81], [4.771, 2.489, 8.85], [2.153, 8.785, 12.899], [6.166, 3.623, 10.85], [3.667, 1.329, 8.474], [3.177, 6.316, 9.639], [2.744, 3.464, 5.4], [8.448, 7.494, 6.626], [0.521, 8.913, 12.86], [2.679, 10.176, 12.154], [3.612, 7.319, 6.357], [2.345, 4.789, 11.722], [7.721, 10.218, 5.888], [0.664, 5.128, 5.708], [2.115, 6.365, 8.405], [6.062, 6.389, 8.095], [7.215, 5.59, 11.858], [2.249, 4.91, 5.949], [8.604, 1.15, 8.182], [9.87, 1.815, 5.724], [1.59, 2.146, 11.577], [9.612, 8.635, 10.291], [8.712, 6.297, 10.006], [9.361, 3.34, 5.387], [0.924, 1.578, 5.259], [7.606, 2.42, 7.997], [9.434, 7.773, 7.904], [8.337, 8.736, 5.586], [9.738, 7.253, 9.375], [4.711, 6.505, 7.235], [5.836, 1.015, 10.822], [7.852, 10.403, 7.501], [9.073, 10.388, 12.198], [9.651, 4.77, 6.13], [9.295, 4.494, 7.703], [0.747, 6.621, 9.224], [6.132, 10.405, 5.543], [3.072, 6.178, 5.3], [8.424, 3.392, 12.592], [4.128, 8.732, 5.77], [7.008, 7.414, 7.32], [8.808, 6.131, 5.796], [6.715, 4.896, 8.085], [2.352, 7.602, 7.366], [2.75, 8.638, 14.332], [8.712, 0.802, 5.145], [2.367, 7.415, 11.95], [2.51, 1.845, 7.456], [8.812, 0.623, 9.693], [8.871, 8.608, 14.3], [2.512, 3.146, 13.829], [9.563, 0.944, 25.249], [4.284, 6.281, 21.156], [9.932, 9.697, 21.144], [7.665, 8.021, 17.982], [3.064, 0.779, 21.038], [9.533, 2.695, 23.295], [10.765, 1.001, 21.692], [6.376, 8.049, 11.904], [1.879, 7.93, 25.322], [5.587, 7.88, 21.68], [5.3, 2.385, 19.399], [9.934, 3.171, 19.309], [5.688, 4.432, 23.779], [9.567, 7.937, 25.258], [9.53, 9.684, 23.303], [2.462, 2.877, 19.771], [6.808, 2.686, 23.482], [4.318, 0.937, 25.261], [9.536, 6.195, 23.293], [5.501, 0.954, 21.666], [1.563, 6.189, 23.493], [4.126, 2.548, 21.048], [0.98, 0.955, 17.487], [7.779, 5.962, 20.389], [4.319, 7.928, 25.249], [8.277, 6.186, 24.875], [10.471, 4.446, 21.544], [10.943, 4.441, 23.78], [3.664, 1.046, 17.702], [10.58, 6.323, 19.478], [8.272, 2.69, 24.875], [4.284, 6.166, 23.301], [9.503, 6.389, 21.188], [4.243, 9.605, 21.103], [10.943, 7.936, 23.792], [4.278, 9.689, 23.304], [4.279, 2.677, 23.295], [4.317, 4.424, 25.255], [10.944, 0.938, 23.787], [1.876, 0.939, 25.317], [1.874, 4.438, 25.313], [8.275, 9.688, 24.883], [6.917, 7.78, 19.757], [5.241, 6.605, 19.378], [1.556, 2.688, 23.496], [3.028, 9.684, 24.892], [7.128, 7.934, 25.307], [1.557, 9.686, 23.509], [9.5, 2.53, 21.135], [6.776, 1.023, 20.041], [7.122, 4.437, 25.304], [11.09, 9.553, 19.504], [9.564, 4.445, 25.246], [1.053, 4.38, 19.408], [5.484, 1.65, 17.098], [8.72, 0.515, 20.212], [8.495, 8.296, 20.944], [3.027, 6.18, 24.886], [1.773, 7.794, 19.674], [10.908, 7.897, 21.649], [5.687, 0.938, 23.785], [2.604, 5.722, 20.104], [7.125, 0.943, 25.308], [3.146, 9.44, 19.305], [2.143, 7.439, 17.784], [5.695, 7.932, 23.782], [2.171, 0.762, 19.025], [6.802, 9.687, 23.498], [5.122, 0.62, 15.477], [3.027, 2.684, 24.884], [6.809, 6.182, 23.484], [7.604, 2.738, 20.837], [0.356, 5.623, 14.514], [6.505, 9.446, 9.83], [7.499, 2.377, 15.6], [3.811, 5.176, 17.776], [5.969, 4.187, 14.233], [6.74, 6.891, 14.664], [4.722, 6.685, 15.951], [7.047, 0.955, 18.033], [9.791, 6.511, 12.554], [2.41, 0.808, 15.315], [4.475, 8.77, 17.213], [10.296, 6.63, 16.768], [10.264, 0.429, 14.576], [3.069, 7.952, 21.291], [7.456, 4.238, 18.726], [1.245, 4.574, 17.507], [5.641, 3.632, 16.792], [5.865, 9.635, 19.784], [4.955, 4.386, 21.538], [7.898, 4.964, 16.022], [9.23, -0.166, 17.37], [9.996, 3.224, 14.826], [6.432, 1.523, 13.435], [2.93, 5.777, 14.515]]}, "run_times": ["melt and quench of 2 cells with the learned potential PET-MAD, 64 runs (168 atoms): 2,013 to 5,289 s each on 4 vCPUs (AMD EPYC, Intel Xeon).", "r²SCAN relaxation, 127 runs (168 atoms): 137 to 1,746 s each on 16 vCPUs (AMD EPYC, Intel Xeon).", "HSE06 single point, 4 runs (168 atoms): 495 to 1,125 s each on 16 vCPUs (AMD EPYC, Intel Xeon).", "r²SCAN relaxation (168 atoms): 643 s on 16 vCPUs (AMD EPYC)."]}